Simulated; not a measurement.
{"formula": "TlMo3Se3", "space_group": "P6_3/m", "property": "optical response and colour of a metal", "method": {"name": "r²SCAN", "program": "dft", "known_error": "In our tests on 21 metals, its reflectance near 633 nm missed the measured one by 4 percentage points in the median, but by 19 to 28 in copper, TiN and AuAl₂, and in an earlier test by 38 in VN."}, "notes": ["The spectrum is that of independent particles, without local fields or spin–orbit coupling. The free electrons' damping isn't calculated, but taken as 0.1 eV. The transitions between bands are smeared by 0.1 eV, and their lifetimes, which would smooth peaks and dips, are left out.", "A reflectance is a flat surface's at normal incidence, and the colour is that of its mirror reflection in daylight. They and ε are means over polarisations. The film is free-standing and has that mean ε, and the sunlight is AM1.5G. The sphere is far smaller than the wavelength, and a value for a range is a mean over photon energy.", "The lowest plasmon is taken as the first energy at which ε₁ rises through zero with an ε₂ under 2, or under 5 if that zero is sharp. The strongest peak of energy loss can lie far higher."], "caution": "Some of these results are doubtful; see the notes after them.", "structure": {"cell": {"a": 9.14, "c": 4.492}, "sites": [["Tl", "2c", "1/3", "2/3", 0.25], ["Mo", "6h", 0.0313, 0.1799, 0.25], ["Se", "6h", 0.3598, 0.2957, 0.25]], "relaxed_in": "r²SCAN", "starting_structure": "a calculated one from the Materials Project"}, "values": {"unscreened_plasma_energy_of_free_electrons_eV": 1.71, "least_unscreened_plasma_energy_over_polarisations_eV": 0.14, "polarisation_of_plasmon_and_onset": "along c", "lowest_plasmon_eV": 0.72, "interband_onset_eV": 1.86, "width_of_clear_window_above_plasmon_eV": 1.13, "reflectance_percent": {"450 nm": 44, "550 nm": 45, "633 nm": 39, "650 nm": 39}, "permittivity_at_633_nm": {"ε1": 19, "ε2": 4.1}, "interband_ε2": {"0.5 eV": 0.01, "0.75 eV": 0.06, "1 eV": 0.79, "1.25 eV": 0.74, "1.5 eV": 3.1, "2 eV": 4.4, "3 eV": 14, "5 eV": 14}, "colour_CIELAB": {"L*": 72, "a*": -4, "b*": 0, "C*": 4}, "sunlight_absorbed_by_an_opaque_piece_percent": 61, "daylight_through_a_10_nm_film_percent": 28, "width_of_hyperbolic_range_eV": 0.36, "absorption_of_a_small_sphere_in_water_um2_per_um3": {"400 to 700 nm": 5.6, "700 to 1350 nm": 0.95}, "mean_interband_ε2_from_800_to_2500_nm": 0.78}, "ground_state": {"method": "r²SCAN", "program": "dft", "energy_above_hull_meV_per_atom": 0, "magnetic_order": "none"}, "notes_on_the_results": {"notes": ["The free electrons' plasma energy is 1.71 eV (0.1 across c and 3.0 along c). The plasmon is given for light polarised along c, where the crystal conducts best. With the transitions between bands, the lowest plasmon lies at 0.72 eV, where that polarisation's ε₁ rises through zero and ε₂, with the free electrons' part, is 2.3. With such a loss a zero counts only if its width is under a fifth of its energy, and this one's width is 0.09 eV, which depends on the assumed damping. By axis, the lowest plasmons are: none under 8 eV across c and 0.72 eV along c.", "Up to 8 eV, the mean ε₂ of the transitions between bands has local peaks of 17 at 2.4 eV and 15 at 5.4 eV. For light polarised along c, the ε₂ of the transitions between bands first reaches 1 at 1.86 eV. It stays under 1 from the plasmon up to 1.86 eV, which is a clear window of 1.13 eV.", "At 633 nm, by axis, ε is 15 + 4.9i across c and 27 + 2.4i along c. Depending on the polarisation, it reflects 36% across c and 46% along c, a contrast of 10 points.", "Between 0.5 and 5 eV, a small sphere of it in water absorbs with its most prominent peak at 0.66 eV, where its cross-section for each volume is 7.9 μm² per μm³ and ε is −3.4 + 3.0i for the polarisation that absorbs most. By 5 eV that cross-section has risen further, to 35. The sphere's plasmon needs ε₁ near −3.5 and a small ε₂.", "From 0.3 eV, the lowest energy that is looked at, to 0.66 eV the crystal is hyperbolic: ε₁ is negative for one polarisation and positive for another, and in both larger in size than ε₂. The loss matters least at 0.42 eV, where ε is 13 + 0.04i across c and −31 + 11i along c. Its upper end is set by the negative ε₁, and just beyond it ε is −2.8 + 2.9i along c.", "Its free electrons move almost only along one direction. Such a metal often opens a gap by a Peierls distortion, which needs a larger cell or less symmetry than the relaxation allows.", "The remaining notes are on the crystal's structure and ground state.", "The ground state's bands, in r²SCAN, touch or overlap only slightly, and that functional can close a real gap."]}, "run_times": {"this_property": ["r²SCAN single point with independent-particle optics (14 atoms, 128 k-points, 121 empty bands): 81 min on 4 vCPUs (AMD EPYC)."]}}